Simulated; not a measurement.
{"film": "amorphous In–Ga–Zn oxide (In:Ga:Zn = 3:2:1)", "defect": "an oxygen vacancy", "method": "Plane-wave PAW DFT in VASP 6.6.1, with the potentials In_d, Ga_d_GW, Zn, O and H, at 450 eV, in a periodic amorphous cell of about 72 metal atoms, made self-consistent at the one k-point (¼, ¼, ¼). Each run begins with a rough one in PBEsol, which in a charged cell gives a BRMIX warning, as it starts from neutral atoms. Every run is a single point at a structure that r²SCAN relaxed in our DFT code, in a cell that a learned potential had quenched. A defect's structure is a minimum from a search about one site. It needn't be the lowest there, nor its charge the stable one. The cell has one defect for about 100 O, and a uniform background cancels any charge. Its O are matched to the perfect film's by the least movement, which also names any vacant site, and a distance from the defect is from the nearest of that site and its H. r²SCAN and LAK are meta-GGAs, and HSE06 is a screened hybrid. A shift is a core electron's binding energy, as XPS sees it, less its element's mean in the perfect cell. An initial-state shift has no hole, and is that of the depth of r²SCAN's 1s level, for the metals too. A shift with the hole comes from the cost in total energy of taking an electron from one atom's O 1s, In 3d, Ga 2p or Zn 2p shell and out of the cell, while the valence electrons relax, without spin, and the atoms and the other core electrons are held. That cost less the 1s level's depth is set against its mean over eight O, or two atoms of that metal, drawn at random from the perfect cell, and the difference is added to the initial-state shift. A defect's cell is aligned with the perfect one on the levels of the half of the atoms that lie furthest from the defect. The atoms described are any hydroxyl's O, the nearest metal to any H on metal and, where electrons are trapped, the nearby metal or pair of metals whose spheres gain most s electrons in r²SCAN. Beside an H, those must also match the metals that hold the electrons in our DFT code. If that leaves no O or no metal, the most changed one is added, which is that within 4 Å whose 1s level the defect moves most, up or down. In, Ga and Zn count as bonded to O within 2.65, 2.35 and 2.5 Å, and to H within 2.45, 2.2 and 2.25, and H to O within 1.3.", "film's_making": "The film is modelled by 8 cubic, periodic and stoichiometric cells of 174 atoms, with no surface and no hydrogen of their own. A learned potential cooled each from a melt, at 10 K/ps from 1,900 to 700 K, at no pressure. r²SCAN relaxed the cells to zero pressure, though a cube keeps a shear stress of about 1 GPa, and aged them: it put a vacancy (neutral, and +2) or a proton at each O, or a hydride beside each metal atom, relaxed, undid that and relaxed again, and kept any form that was over 0.04 eV lower with no O–O or metal–metal bond. A wider search can still find lower ones. A sputtered or ALD film isn't made so, and its structure may differ.", "known_errors": "An initial-state shift can have the wrong sign beside a defect: in our first 450 or so defects, r²SCAN's hole added 0.4 to 1.0 eV at a hydroxyl, and took 0.3 to 1.0 eV from a metal with trapped electrons, 0.2 ± 0.1 from a hydride's metal and 0.1 ± 0.2 from an O beside a vacancy. Beside a charged defect that was alone, with no free carriers, the shifts would be roughly 0.2 eV higher for each positive charge and lower for each negative one, which can be 100% of them, and that isn't added. The few drawn atoms leave the zero of the shifts with a hole unsure by about 0.04 eV, or 8% of a shift of 0.5 eV. In five defects' cells, a cutoff of 600 eV or four k-points moved r²SCAN's shifts by at most 0.01 eV, or 2% of their mean size. Between gases, such shifts were within about 5% of those of PySCF with all electrons, though each metal had only two or three gases. No larger cell was tried, and no second code has repeated a film.", "lab_check": "Against hydroxyls' measured O 1s shifts in eight crystalline hydroxides and oxyhydroxides, r²SCAN's were 14% (0.16 eV) off on average, mostly too small, which passes our bar of 25%. LAK's and HSE06's were 12% off. In amorphous InGaZnO₄, ZnGa₂O₄ and ZnAl₂O₄, seven separations of O 1s from a metal's line, less the same in that metal's own oxide, were 92% (0.23 eV) off in r²SCAN, which misses that bar, though the sources themselves scatter by 0.1 to 0.3 eV. The shifts of metal–metal bonds in GaSe and InSe had the right sign and were 33% too small, but are too few for a test. No shift at a vacancy or a hydride was checked.", "series": "XPS shifts: oxygen vacancies in amorphous In–Ga–Zn oxide (In:Ga:Zn = 3:2:1)", "cell": {"name": "cell 5, site 110", "atoms_with_no_defect": "In36 Ga24 Zn12 O102", "side_Å": 12.98, "film's_density_g/cm³": 6.15}, "charge": "+2", "metals_about_the_vacant_site_in_the_perfect_film": "InGaZn", "atoms_within_4_Å_of_the_defect_or_described_below,_by_their_numbers_in_this_cell,_xyz_in_Å": "the vacant site: 0.00 0.00 0.00; In 25: -1.34 -1.49 -1.01; O 86: -0.42 2.38 0.43; Ga 58: 0.82 2.20 -0.87; Zn 63: -1.12 1.38 2.02; Zn 64: 1.89 -1.82 0.80; O 72: -0.14 -2.82 0.13; O 107: 1.94 -1.70 -1.21; O 157: 2.42 1.45 -0.35; O 81: -2.44 0.22 -1.46; O 144: -1.58 -0.39 2.59; O 95: 0.99 -1.76 2.55; O 124: -0.54 -1.05 -3.05; O 127: 1.61 1.26 2.60; O 150: 0.00 2.28 -2.53; In 22: -1.21 -2.42 2.17; O 100: -2.80 -2.21 0.62; Zn 69: 3.20 1.01 1.52; In 8: 3.54 -0.25 -1.16; O 78: -2.92 2.08 1.44; O 153: 3.63 -0.91 1.00; Ga 50: 1.37 -0.25 3.62; O 126: 2.58 0.29 -3.00", "atoms": [{"line": "O 1s of atom 86", "is": "the most changed O within 4 Å", "neighbours_(and_how_many_O_each_metal_has)": "Ga at 1.81 Å (4 O), Zn at 2.00 Å (4 O), In at 2.08 Å (5 O)", "from_the_defect_Å": 2.46, "in_the_perfect_film": "Ga at 1.86 Å (4 O), Zn at 1.99 Å (4 O), In at 2.04 Å (4 O)", "moved_from_there_Å": 0.34, "initial-state_shift_in_r²SCAN_eV": 0.38, "of_which_the_change_from_the_perfect_film_eV": 0.38, "shift_with_the_hole_eV": {"r²SCAN": 0.42, "LAK": 0.41, "HSE06": 0.43}}, {"line": "In 3d of atom 25", "is": "the most changed metal within 4 Å", "neighbours": "O at 2.08, 2.12, 2.12, 2.23 and 2.31 Å; nearest metal Ga at 3.03 Å", "from_the_defect_Å": 2.24, "in_the_perfect_film": "O at 2.09, 2.14, 2.19, 2.26, 2.33 and 2.36 Å; nearest metal Ga at 3.09 Å", "moved_from_there_Å": 0.2, "initial-state_shift_in_r²SCAN_eV": 0.83, "of_which_the_change_from_the_perfect_film_eV": 0.58, "shift_with_the_hole_eV": {"r²SCAN": 0.69, "LAK": 0.72, "HSE06": 0.76}}], "other_atoms_within_4_Å": {"columns": "the atom (and its neighbours), its distance from the defect in Å, its initial-state shift in r²SCAN, and the change in that from the perfect film, in eV", "rows": ["Ga 58 (4 O) 2.51 0.31 0.40", "Zn 63 (4 O) 2.69 -0.01 0.14", "Zn 64 (5 O) 2.74 0.45 0.24", "O 72 (In3GaZn) 2.83 0.79 0.29", "O 107 (In3Zn) 2.85 -0.11 0.21", "O 157 (In2GaZn) 2.85 0.38 0.26", "O 81 (In2Ga, was In3Ga) 2.85 0.37 0.33", "O 144 (InGaZn) 3.06 -0.44 0.14", "O 95 (In2GaZn) 3.26 0.69 0.07", "O 124 (In4) 3.27 0.17 0.18", "O 127 (InGaZn) 3.31 0.25 -0.04", "O 150 (In2Ga) 3.41 0.17 0.14", "In 22 (7 O, was 6 O) 3.46 0.36 -0.01", "O 100 (In3Zn) 3.62 -0.16 0.02", "Zn 69 (4 O) 3.68 0.19 0.03", "In 8 (6 O) 3.73 -0.34 0.04", "O 78 (In2GaZn, was InGaZn) 3.86 -0.04 0.11", "O 153 (In2Zn2) 3.87 0.09 0.01", "Ga 50 (4 O) 3.88 -0.08 -0.04", "O 126 (In2Ga) 3.97 -0.47 0.04"]}, "initial-state_shifts_in_r²SCAN_of_the_cell's_101_O": {"mean_change_from_the_perfect_film_of_the_14_within_4_Å_eV": 0.15, "greatest_eV": {"here": 0.92, "at_the_same_sites_in_the_perfect_film": 0.63}, "number_over_+0.8_eV": {"here": 2, "at_the_same_sites_in_the_perfect_film": 0}}, "rough_addition_to_the_shifts_beside_the_defect_if_it_were_alone,_with_no_background_or_free_carriers,_as_a_point_charge_in_the_film's_calculated_static_permittivity_eV": 0.37, "mean_seconds_for_one_hole_on_16_vCPUs,_with_the_last_two_starting_from_r²SCAN's_orbitals": {"the start in PBEsol": 312, "r²SCAN": 494, "LAK": 648, "HSE06": 3426}, "run_times": ["r²SCAN ground state, with core levels and field gradients, in VASP, 2 runs (173 to 174 atoms): 596 to 736 s each on 16 vCPUs (Intel Xeon).", "single points with a core hole in r²SCAN, then LAK, then HSE06, in VASP, 2 runs (173 atoms): 4,785 to 4,982 s each on 16 vCPUs (AMD EPYC).", "LAK ground state, with core levels and field gradients, in VASP (173 atoms): 724 s on 16 vCPUs (Intel Xeon).", "HSE06 ground state, with core levels and field gradients, in VASP (173 atoms): 3,264 s on 16 vCPUs (AMD EPYC)."]}